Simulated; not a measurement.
{"material": "Co(0001) on MoN(10−11) (δ-MoN structure)", "family": "metal films on ceramics with which they would react", "design": {"metal": "Co(0001)", "substrate": "MoN(10-11)"}, "interface": "Co(0001) on MoN(10−11) (δ-MoN structure)", "metal_structure": "hcp", "model": "A clean film on a clean face, at 0 K. It is strained to a common cell with at least six of its atoms to a layer, and never to a smaller one or a multiple of that, even where the two lattices match, so it usually meets the face at many different sites. The work of adhesion is the work to part them, or twice the metal's surface energy if that is less. The contact angle follows from it by the Young–Dupré equation.", "method": "r²SCAN+rVV10 with PAW at 450 eV, in the DFT code. The learned potential PET-MAD searched for the face's reconstruction and the film's placing, and DFT relaxed the lowest that it found, with the ceramic's lower half held and the film's outer layers rigid. There is no dipole correction. Each material's crystal and surface energy, and an insulator's band edges, were calculated once beforehand, and aren't among this design's timed runs.", "check_against_measurements": {"summary": "This method failed its check. On 45 pairs that would react, changes in the work of adhesion were 1.3 J/m² from those of liquid drops, mostly read at second hand, where 0.45 was allowed and predicting none gives 0.94. Under half of the large changes had the right sign. The drops' works were divided by 0.78, for temperature. A real drop lies on the products of its reaction, while this film lies on the unreacted crystal. The angle was not scored, and the height and any barrier are unchecked.", "properties": {}}, "warnings": ["The pair was screened for reactions by a potential with no spin, which can miss this metal's."], "caution": "Some of these results are doubtful; see the notes after them.", "work_of_adhesion_J_per_m2": 3.42, "work_to_part_J_per_m2": 3.42, "work_to_part_before_sides_relax_J_per_m2": 3.98, "work_to_part_by_PET_MAD_J_per_m2": 3.61, "given_back_as_sides_relax_J_per_m2": {"film": 0.38, "ceramic": 0.18}, "contact_angle_degrees": 70, "metal_surface_energy_J_per_m2": 2.55, "ceramic_surface_energy_mean_of_both_faces_J_per_m2": 2.66, "first_layer_above_highest_ceramic_atom_angstrom": 1.75, "first_layer_to_nearest_ceramic_atom": {"Co–N": {"least_angstrom": 1.89, "mean_angstrom": 2.5, "film_atoms": 24, "film_atoms_near_the_least": 12, "near_means_within_angstrom": 0.35}, "Co–Mo": {"least_angstrom": 2.49, "mean_angstrom": 2.65, "film_atoms": 24, "film_atoms_near_the_least": 24, "near_means_within_angstrom": 0.35}}, "in_the_top_angstrom_of_a_cell_of_the_bare_face": "4 N and 4 Mo", "area_angstrom2": 128.8, "film_principal_strains": [0.0145, 0.0056], "angle_as_laid_between_film_shortest_in_plane_bond_and_face_shortest_repeat_degrees": 30.2, "k_mesh": [2, 2, 1], "crystals": ["MoN is indexed in P63mc, with a = 5.723 Å, c = 5.630 Å, as DFT relaxed it. It started from the Crystallography Open Database's entry 1532798, which PET-MAD relaxed first."], "structure_relaxed_by_PET_MAD": {"cell_angstrom": [[-10.068, 5.347, 0.0], [-3.948, -10.695, 0.0], [0.0, 0.0, 28.556]], "elements": ["N", "N", "N", "N", "N", "N", "Mo", "Mo", "Mo", "Mo", "Mo", "Mo", "Mo", "Mo", "Mo", "Mo", "Mo", "Mo", "N", "N", "N", "N", "N", "N", "N", "N", "N", "N", "N", "N", "Mo", "Mo", "Mo", "Mo", "Mo", "Mo", "Mo", "Mo", "Mo", "Mo", "Mo", "Mo", "N", "N", "N", "N", "N", "N", "N", "N", "N", "N", "N", "N", "Mo", "Mo", "Mo", "Mo", "Mo", "Mo", "Mo", "Mo", "Mo", "Mo", "Mo", "Mo", "N", "N", "N", "N", "N", "N", "N", "N", "N", "N", "N", "N", "Mo", "Mo", "Mo", "Mo", "Mo", "Mo", "Mo", "Mo", "Mo", "Mo", "Mo", "Mo", "N", "N", "N", "N", "N", "N", "N", "N", "N", "N", "N", "N", "Mo", "Mo", "Mo", "Mo", "Mo", "Mo", "Mo", "Mo", "Mo", "Mo", "Mo", "Mo", "N", "N", "N", "N", "N", "N", "N", "N", "N", "N", "N", "N", "Mo", "Mo", "Mo", "Mo", "Mo", "Mo", "Mo", "Mo", "Mo", "Mo", "Mo", "Mo", "N", "N", "N", "N", "N", "N", "Co", "Co", "Co", "Co", "Co", "Co", "Co", "Co", "Co", "Co", "Co", "Co", "Co", "Co", "Co", "Co", "Co", "Co", "Co", "Co", "Co", "Co", "Co", "Co", "Co", "Co", "Co", "Co", "Co", "Co", "Co", "Co", "Co", "Co", "Co", "Co", "Co", "Co", "Co", "Co", "Co", "Co", "Co", "Co", "Co", "Co", "Co", "Co", "Co", "Co", "Co", "Co", "Co", "Co", "Co", "Co", "Co", "Co", "Co", "Co", "Co", "Co", "Co", "Co", "Co", "Co", "Co", "Co", "Co", "Co", "Co", "Co", "Co", "Co", "Co", "Co", "Co", "Co", "Co", "Co", "Co", "Co", "Co", "Co", "Co", "Co", "Co", "Co", "Co", "Co", "Co", "Co", "Co", "Co", "Co", "Co"], "positions_angstrom": [[-11.019, -1.142, 5.5], [-8.979, -6.489, 5.5], [-2.991, -1.142, 5.5], [-10.013, -3.822, 5.52], [-4.025, 1.526, 5.52], [-1.985, -3.822, 5.52], [-7.929, -3.026, 5.948], [-5.889, -8.374, 5.948], [-9.969, 2.321, 5.948], [-2.791, -5.67, 5.96], [-10.819, -5.67, 5.96], [-4.831, -0.323, 5.96], [-11.844, -2.978, 5.959], [-5.856, 2.369, 5.959], [-3.816, -2.978, 5.959], [-8.965, -0.358, 5.964], [-6.925, -5.705, 5.964], [-0.937, -0.358, 5.964], [-12.954, -4.945, 6.04], [-6.966, 0.403, 6.04], [-4.926, -4.945, 6.04], [-3.917, -7.618, 6.036], [-7.997, 3.076, 6.036], [-5.957, -2.271, 6.036], [-7.985, -4.558, 7.403], [-1.997, 0.79, 7.403], [-10.025, 0.79, 7.403], [-8.989, -1.918, 7.4], [-6.948, -7.266, 7.4], [-0.96, -1.918, 7.4], [-11.061, -1.164, 7.582], [-9.021, -6.511, 7.582], [-3.032, -1.164, 7.582], [-4.981, -6.474, 7.509], [-9.062, 4.22, 7.509], [-7.022, -1.127, 7.509], [-3.949, -9.185, 7.502], [-8.029, 1.51, 7.502], [-5.989, -3.837, 7.502], [-10.037, -3.823, 7.6], [-4.049, 1.525, 7.6], [-2.009, -3.823, 7.6], [-11.995, -3.05, 8.037], [-6.006, 2.297, 8.037], [-3.966, -3.05, 8.037], [-2.943, -5.715, 8.037], [-10.971, -5.715, 8.037], [-4.983, -0.368, 8.037], [-4.725, -7.934, 9.15], [-8.805, 2.761, 9.15], [-6.765, -2.587, 9.15], [-13.87, -5.287, 9.165], [-7.881, 0.061, 9.165], [-5.841, -5.287, 9.165], [-11.808, -4.519, 9.644], [-5.819, 0.828, 9.644], [-3.779, -4.519, 9.644], [-8.772, -1.941, 9.602], [-6.732, -7.289, 9.602], [-0.744, -1.941, 9.602], [-7.836, -4.395, 9.602], [-1.848, 0.952, 9.602], [-9.876, 0.952, 9.602], [-2.718, -7.163, 9.653], [-6.798, 3.532, 9.653], [-4.758, -1.815, 9.653], [-10.764, -1.044, 9.768], [-8.724, -6.391, 9.768], [-2.736, -1.044, 9.768], [-9.87, -3.766, 9.885], [-3.882, 1.582, 9.885], [-1.842, -3.766, 9.885], [-3.873, -6.076, 11.17], [-11.9, -6.078, 11.17], [-5.92, -0.732, 11.139], [-12.896, -3.385, 11.129], [-6.902, 1.965, 11.162], [-4.861, -3.385, 11.161], [-4.868, -8.021, 11.314], [-8.944, 2.671, 11.318], [-6.905, -2.685, 11.314], [-10.925, -2.566, 11.302], [-8.886, -7.909, 11.308], [-2.896, -2.57, 11.307], [-11.911, -0.016, 11.31], [-9.866, -5.371, 11.308], [-3.882, -0.019, 11.302], [-13.956, -5.275, 11.294], [-7.974, 0.078, 11.294], [-5.926, -5.271, 11.3], [-7.898, -4.559, 11.788], [-1.911, 0.805, 11.772], [-9.951, 0.819, 11.784], [-8.873, -1.852, 11.746], [-6.845, -7.188, 11.761], [-0.848, -1.869, 11.758], [-10.69, -4.085, 12.863], [-4.712, 1.282, 12.868], [-2.658, -4.074, 12.894], [-11.774, -1.429, 12.936], [-9.71, -6.772, 12.952], [-3.744, -1.441, 12.929], [-9.718, -0.659, 13.395], [-7.706, -6.042, 13.451], [-1.678, -0.704, 13.393], [-12.701, -3.387, 13.304], [-6.701, 1.989, 13.377], [-4.656, -3.378, 13.38], [-3.679, -5.934, 13.38], [-11.703, -5.942, 13.375], [-5.736, -0.582, 13.304], [-8.691, -3.303, 13.4], [-6.667, -8.61, 13.399], [-10.779, 2.049, 13.443], [-4.657, -7.89, 13.54], [-8.731, 2.798, 13.558], [-6.688, -2.567, 13.539], [-13.741, -5.255, 13.559], [-7.76, 0.121, 13.553], [-5.711, -5.241, 13.579], [-9.781, -2.194, 14.787], [-7.728, -7.611, 14.959], [-1.786, -2.145, 14.956], [-8.778, -4.814, 14.926], [-2.752, 0.483, 14.737], [-10.772, 0.42, 14.92], [-10.821, -4.054, 15.058], [-4.776, 1.147, 15.067], [-2.808, -4.157, 15.079], [-6.791, -4.118, 15.078], [-4.744, -9.455, 15.058], [-8.842, 1.253, 15.079], [-7.786, -1.445, 15.062], [-5.766, -6.789, 15.091], [-9.84, 3.882, 15.09], [-11.797, -1.51, 15.085], [-9.846, -6.806, 15.09], [-3.828, -1.354, 15.074], [-3.752, -5.98, 15.525], [-11.741, -6.039, 15.525], [-5.77, -0.675, 15.369], [-12.765, -3.334, 15.365], [-6.794, 2.039, 15.517], [-4.713, -3.37, 15.525], [-8.222, 0.572, 17.283], [-10.555, -0.081, 16.947], [-10.935, -2.689, 17.274], [-11.356, -5.157, 17.2], [-11.768, -7.538, 16.834], [-12.406, 1.387, 17.424], [-12.979, -1.045, 17.205], [-13.247, -3.52, 17.139], [-13.751, -5.947, 17.304], [-10.081, 2.259, 17.241], [-14.413, 2.873, 17.199], [-14.823, 0.501, 16.846], [-15.226, -2.1, 17.298], [-15.658, -4.458, 17.274], [-12.002, 3.724, 16.945], [-16.302, 4.507, 17.152], [-16.808, 2.073, 17.298], [-17.082, -0.412, 17.242], [-17.55, -2.754, 16.956], [-13.987, 5.342, 17.28], [-8.657, -1.79, 17.271], [-18.999, 1.04, 16.945], [-19.407, -1.288, 17.423], [-19.98, -3.72, 17.199], [-8.687, 2.065, 19.104], [-10.971, 1.135, 19.164], [-11.467, -1.242, 19.1], [-11.881, -3.772, 19.13], [-12.274, -6.245, 19.129], [-13.011, 2.763, 19.143], [-13.433, 0.258, 19.156], [-13.743, -2.202, 19.14], [-14.225, -4.582, 19.148], [-10.688, 3.596, 19.133], [-14.941, 4.252, 19.133], [-15.334, 1.779, 19.13], [-15.693, -0.605, 19.107], [-16.195, -3.116, 19.129], [-16.533, -5.581, 19.135], [-16.807, 5.821, 19.138], [-17.286, 3.438, 19.144], [-17.696, 0.925, 19.133], [-17.976, -1.537, 19.167], [-18.477, -3.911, 19.103], [-9.186, -0.442, 19.124], [-9.527, -2.908, 19.133], [-9.95, -5.261, 19.141], [-20.442, -2.418, 19.152], [-8.214, 0.703, 21.052], [-10.55, -0.188, 21.052], [-10.952, -2.639, 21.052], [-11.356, -5.09, 21.052], [-11.758, -7.541, 21.052], [-12.483, 1.372, 21.052], [-12.886, -1.08, 21.052], [-13.289, -3.53, 21.052], [-13.692, -5.981, 21.052], [-10.147, 2.263, 21.052], [-14.416, 2.931, 21.052], [-14.819, 0.48, 21.052], [-15.222, -1.971, 21.052], [-15.625, -4.422, 21.052], [-12.08, 3.822, 21.052], [-16.349, 4.491, 21.052], [-16.752, 2.04, 21.052], [-17.155, -0.411, 21.052], [-17.558, -2.862, 21.052], [-14.013, 5.382, 21.052], [-8.616, -1.748, 21.052], [-19.088, 1.149, 21.052], [-19.491, -1.302, 21.052], [-19.894, -3.753, 21.052], [-8.724, 2.04, 23.056], [-11.06, 1.149, 23.056], [-11.463, -1.302, 23.056], [-11.866, -3.753, 23.056], [-12.268, -6.204, 23.056], [-12.993, 2.708, 23.056], [-13.396, 0.258, 23.056], [-13.799, -2.194, 23.056], [-14.202, -4.644, 23.056], [-10.657, 3.6, 23.056], [-14.926, 4.268, 23.056], [-15.329, 1.817, 23.056], [-15.732, -0.634, 23.056], [-16.135, -3.085, 23.056], [-16.538, -5.536, 23.056], [-16.859, 5.828, 23.056], [-17.262, 3.377, 23.056], [-17.665, 0.926, 23.056], [-18.068, -1.525, 23.056], [-18.471, -3.976, 23.056], [-9.126, -0.411, 23.056], [-9.53, -2.862, 23.056], [-9.932, -5.313, 23.056], [-20.404, -2.416, 23.056]]}, "structure_relaxed_by_DFT": {"cell_angstrom": [[-10.068, 5.347, 0.0], [-3.948, -10.695, 0.0], [0.0, 0.0, 28.556]], "elements": ["N", "N", "N", "N", "N", "N", "Mo", "Mo", "Mo", "Mo", "Mo", "Mo", "Mo", "Mo", "Mo", "Mo", "Mo", "Mo", "N", "N", "N", "N", "N", "N", "N", "N", "N", "N", "N", "N", "Mo", "Mo", "Mo", "Mo", "Mo", "Mo", "Mo", "Mo", "Mo", "Mo", "Mo", "Mo", "N", "N", "N", "N", "N", "N", "N", "N", "N", "N", "N", "N", "Mo", "Mo", "Mo", "Mo", "Mo", "Mo", "Mo", "Mo", "Mo", "Mo", "Mo", "Mo", "N", "N", "N", "N", "N", "N", "N", "N", "N", "N", "N", "N", "Mo", "Mo", "Mo", "Mo", "Mo", "Mo", "Mo", "Mo", "Mo", "Mo", "Mo", "Mo", "N", "N", "N", "N", "N", "N", "N", "N", "N", "N", "N", "N", "Mo", "Mo", "Mo", "Mo", "Mo", "Mo", "Mo", "Mo", "Mo", "Mo", "Mo", "Mo", "N", "N", "N", "N", "N", "N", "N", "N", "N", "N", "N", "N", "Mo", "Mo", "Mo", "Mo", "Mo", "Mo", "Mo", "Mo", "Mo", "Mo", "Mo", "Mo", "N", "N", "N", "N", "N", "N", "Co", "Co", "Co", "Co", "Co", "Co", "Co", "Co", "Co", "Co", "Co", "Co", "Co", "Co", "Co", "Co", "Co", "Co", "Co", "Co", "Co", "Co", "Co", "Co", "Co", "Co", "Co", "Co", "Co", "Co", "Co", "Co", "Co", "Co", "Co", "Co", "Co", "Co", "Co", "Co", "Co", "Co", "Co", "Co", "Co", "Co", "Co", "Co", "Co", "Co", "Co", "Co", "Co", "Co", "Co", "Co", "Co", "Co", "Co", "Co", "Co", "Co", "Co", "Co", "Co", "Co", "Co", "Co", "Co", "Co", "Co", "Co", "Co", "Co", "Co", "Co", "Co", "Co", "Co", "Co", "Co", "Co", "Co", "Co", "Co", "Co", "Co", "Co", "Co", "Co", "Co", "Co", "Co", "Co", "Co", "Co"], "positions_angstrom": [[-11.019, -1.142, 5.5], [-8.979, -6.489, 5.5], [-2.991, -1.142, 5.5], [-10.013, -3.822, 5.52], [-4.025, 1.526, 5.52], [-1.985, -3.822, 5.52], [-7.929, -3.026, 5.948], [-5.889, -8.374, 5.948], [-9.969, 2.321, 5.948], [-2.791, -5.67, 5.96], [-10.819, -5.67, 5.96], [-4.831, -0.323, 5.96], [-11.844, -2.978, 5.959], [-5.856, 2.369, 5.959], [-3.816, -2.978, 5.959], [-8.965, -0.358, 5.964], [-6.925, -5.705, 5.964], [-0.937, -0.358, 5.964], [-12.954, -4.945, 6.04], [-6.966, 0.403, 6.04], [-4.926, -4.945, 6.04], [-3.917, -7.618, 6.036], [-7.997, 3.076, 6.036], [-5.957, -2.271, 6.036], [-7.985, -4.558, 7.403], [-1.997, 0.79, 7.403], [-10.025, 0.79, 7.403], [-8.989, -1.918, 7.4], [-6.948, -7.266, 7.4], [-0.96, -1.918, 7.4], [-11.061, -1.164, 7.582], [-9.021, -6.511, 7.582], [-3.032, -1.164, 7.582], [-4.981, -6.474, 7.509], [-9.062, 4.22, 7.509], [-7.022, -1.127, 7.509], [-3.949, -9.185, 7.502], [-8.029, 1.51, 7.502], [-5.989, -3.837, 7.502], [-10.037, -3.823, 7.6], [-4.049, 1.525, 7.6], [-2.009, -3.823, 7.6], [-11.995, -3.05, 8.037], [-6.006, 2.297, 8.037], [-3.966, -3.05, 8.037], [-2.943, -5.715, 8.037], [-10.971, -5.715, 8.037], [-4.983, -0.368, 8.037], [-4.725, -7.934, 9.15], [-8.805, 2.761, 9.15], [-6.765, -2.587, 9.15], [-13.87, -5.287, 9.165], [-7.881, 0.061, 9.165], [-5.841, -5.287, 9.165], [-11.808, -4.519, 9.644], [-5.819, 0.828, 9.644], [-3.779, -4.519, 9.644], [-8.772, -1.941, 9.602], [-6.732, -7.289, 9.602], [-0.744, -1.941, 9.602], [-7.836, -4.395, 9.602], [-1.848, 0.952, 9.602], [-9.876, 0.952, 9.602], [-2.718, -7.163, 9.653], [-6.798, 3.532, 9.653], [-4.758, -1.815, 9.653], [-10.764, -1.044, 9.768], [-8.724, -6.391, 9.768], [-2.736, -1.044, 9.768], [-9.87, -3.766, 9.885], [-3.882, 1.582, 9.885], [-1.842, -3.766, 9.885], [-3.874, -6.086, 11.14], [-11.9, -6.086, 11.142], [-5.915, -0.742, 11.116], [-12.884, -3.375, 11.12], [-6.89, 1.971, 11.146], [-4.852, -3.378, 11.148], [-4.841, -8.044, 11.317], [-8.915, 2.648, 11.322], [-6.881, -2.702, 11.319], [-10.929, -2.567, 11.31], [-8.886, -7.908, 11.321], [-2.897, -2.564, 11.323], [-11.911, -0.022, 11.315], [-9.87, -5.37, 11.313], [-3.886, -0.021, 11.302], [-13.945, -5.26, 11.301], [-7.953, 0.085, 11.302], [-5.913, -5.258, 11.305], [-7.896, -4.555, 11.771], [-1.908, 0.804, 11.766], [-9.942, 0.81, 11.759], [-8.856, -1.858, 11.754], [-6.825, -7.199, 11.752], [-0.827, -1.866, 11.748], [-10.709, -4.097, 12.855], [-4.728, 1.272, 12.858], [-2.674, -4.085, 12.868], [-11.783, -1.43, 12.921], [-9.722, -6.776, 12.932], [-3.755, -1.442, 12.921], [-9.723, -0.629, 13.377], [-7.69, -6.026, 13.422], [-1.675, -0.685, 13.378], [-12.713, -3.399, 13.29], [-6.707, 1.979, 13.347], [-4.656, -3.381, 13.355], [-3.681, -5.935, 13.351], [-11.704, -5.946, 13.346], [-5.757, -0.578, 13.288], [-8.674, -3.327, 13.404], [-6.65, -8.63, 13.399], [-10.749, 2.021, 13.425], [-4.663, -7.908, 13.521], [-8.726, 2.782, 13.547], [-6.693, -2.576, 13.52], [-13.75, -5.252, 13.515], [-7.77, 0.115, 13.514], [-5.706, -5.24, 13.544], [-9.769, -2.192, 14.745], [-7.728, -7.589, 14.914], [-1.765, -2.172, 14.893], [-8.765, -4.849, 14.889], [-2.748, 0.468, 14.723], [-10.783, 0.435, 14.899], [-10.856, -4.061, 15.021], [-4.79, 1.138, 15.023], [-2.832, -4.157, 15.033], [-6.786, -4.117, 15.043], [-4.725, -9.458, 15.037], [-8.829, 1.24, 15.053], [-7.772, -1.451, 15.025], [-5.75, -6.802, 15.047], [-9.836, 3.882, 15.033], [-11.807, -1.53, 15.027], [-9.855, -6.823, 15.035], [-3.846, -1.376, 15.027], [-3.694, -5.99, 15.483], [-11.715, -6.007, 15.489], [-5.785, -0.678, 15.349], [-12.786, -3.352, 15.354], [-6.746, 2.021, 15.482], [-4.688, -3.342, 15.489], [-8.141, 0.585, 17.351], [-10.504, -0.081, 16.956], [-10.849, -2.619, 17.335], [-11.277, -5.176, 17.316], [-11.732, -7.537, 16.94], [-12.311, 1.429, 17.496], [-12.914, -0.978, 17.314], [-13.18, -3.493, 17.201], [-13.705, -5.877, 17.352], [-10.008, 2.305, 17.327], [-14.339, 2.841, 17.322], [-14.796, 0.488, 16.944], [-15.151, -2.096, 17.356], [-15.632, -4.432, 17.376], [-11.968, 3.763, 16.946], [-16.237, 4.526, 17.2], [-16.771, 2.141, 17.36], [-17.009, -0.369, 17.33], [-17.506, -2.754, 16.961], [-13.909, 5.401, 17.34], [-8.625, -1.758, 17.363], [-18.978, 1.083, 16.958], [-19.307, -1.24, 17.495], [-19.917, -3.653, 17.304], [-8.618, 2.082, 19.211], [-10.938, 1.151, 19.292], [-11.401, -1.242, 19.189], [-11.821, -3.734, 19.22], [-12.233, -6.203, 19.24], [-12.935, 2.784, 19.257], [-13.376, 0.314, 19.256], [-13.705, -2.166, 19.258], [-14.133, -4.576, 19.269], [-10.639, 3.629, 19.212], [-14.885, 4.287, 19.223], [-15.294, 1.817, 19.238], [-15.626, -0.595, 19.213], [-16.108, -3.058, 19.248], [-16.481, -5.55, 19.265], [-16.765, 5.856, 19.255], [-17.196, 3.448, 19.269], [-17.648, 0.951, 19.215], [-17.944, -1.525, 19.296], [-18.411, -3.915, 19.19], [-9.1, -0.382, 19.241], [-9.472, -2.875, 19.26], [-9.875, -5.24, 19.258], [-20.381, -2.361, 19.252], [-8.157, 0.719, 21.28], [-10.493, -0.172, 21.28], [-10.896, -2.623, 21.28], [-11.299, -5.074, 21.28], [-11.702, -7.525, 21.28], [-12.426, 1.387, 21.28], [-12.829, -1.064, 21.28], [-13.232, -3.514, 21.28], [-13.635, -5.965, 21.28], [-10.09, 2.279, 21.28], [-14.36, 2.947, 21.28], [-14.762, 0.496, 21.28], [-15.166, -1.955, 21.28], [-15.568, -4.406, 21.28], [-12.024, 3.838, 21.28], [-16.293, 4.507, 21.28], [-16.696, 2.056, 21.28], [-17.099, -0.395, 21.28], [-17.502, -2.846, 21.28], [-13.956, 5.398, 21.28], [-8.56, -1.732, 21.28], [-19.032, 1.165, 21.28], [-19.435, -1.286, 21.28], [-19.838, -3.737, 21.28], [-8.667, 2.056, 23.284], [-11.003, 1.165, 23.284], [-11.406, -1.286, 23.284], [-11.809, -3.737, 23.284], [-12.212, -6.188, 23.284], [-12.936, 2.724, 23.284], [-13.339, 0.273, 23.284], [-13.742, -2.178, 23.284], [-14.145, -4.628, 23.284], [-10.6, 3.616, 23.284], [-14.87, 4.284, 23.284], [-15.272, 1.833, 23.284], [-15.676, -0.618, 23.284], [-16.078, -3.069, 23.284], [-16.482, -5.52, 23.284], [-16.803, 5.844, 23.284], [-17.206, 3.393, 23.284], [-17.609, 0.942, 23.284], [-18.012, -1.509, 23.284], [-18.414, -3.96, 23.284], [-9.07, -0.395, 23.284], [-9.473, -2.846, 23.284], [-9.876, -5.297, 23.284], [-20.348, -2.4, 23.284]]}, "notes_on_the_results": {"warnings": ["Some of the ceramic's atoms have moments in the joined cell, so its bare slab was relaxed with spin too, from those moments. That lowered it by 0.06 J/m², with moments that ended at up to 0.22 μB. The work to part allows for this, though only roughly, since the two cells' moments needn't be arranged alike. The ceramic's surface energy doesn't.", "By PET-MAD's energies of known phases, these two would react, by 0.05 eV an atom. This is their contact before any new phase has grown."]}, "run_times": ["search of a film's placings with PET-MAD (240 atoms): 383 s on 16 vCPUs (AMD EPYC).", "r²SCAN+rVV10 relaxation of a slab, 2 runs (144 to 240 atoms): 1,296 to 1,818 s each on 60 vCPUs (AMD EPYC, Intel Xeon).", "r²SCAN+rVV10 relaxation of a slab, 4 runs (96 to 144 atoms): 85 to 2,383 s each on 16 vCPUs (AMD EPYC, Intel Xeon)."]}